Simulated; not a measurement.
{"film": "amorphous InGaZnO₄ of low density (4.75 g/cm³)", "defect": "an oxygen vacancy", "method": "Plane-wave PAW DFT in VASP 6.6.1, with the potentials In_d, Ga_d_GW, Zn, O and H, at 450 eV, in a periodic amorphous cell of about 72 metal atoms, made self-consistent at the one k-point (¼, ¼, ¼). Each run begins with a rough one in PBEsol, which in a charged cell gives a BRMIX warning, as it starts from neutral atoms. Every run is a single point at a structure that r²SCAN relaxed in our DFT code, in a cell that a learned potential had quenched. A defect's structure is a minimum from a search about one site. It needn't be the lowest there, nor its charge the stable one. The cell has one defect for about 100 O, and a uniform background cancels any charge. Its O are matched to the perfect film's by the least movement, which also names any vacant site, and a distance from the defect is from the nearest of that site and its H. The O K edge is the absorption of X-rays by one O's 1s electron, in the dipole approximation, as the mean of three polarisations. The cell is made self-consistent, without spin, with a whole 1s electron or half of one taken from that O and from the cell, in the meta-GGA r²SCAN or LAK. With that density held, the empty levels are found at four special k-points. A line's energy is its level, plus the cost in total energy of the whole hole in the same functional, plus one constant for each method, which puts crystalline ZnO's highest peak at 537.6 eV, the median of seven published spectra, which span 1.1 eV. Lines are Gaussians, 1 eV wide at half height, and there are no vibrations or excitations of a second electron. Everything is for 528 to 548 eV. The edge is where the cross-section first reaches 0.25 Mb, the mean energy is weighted by it, and a peak is a maximum that stands out by 3% of the highest. An initial-state shift is the depth of r²SCAN's 1s level with no hole, less the mean in the perfect cell. For that, the levels of the half of the atoms that lie furthest from the defect are aligned with the perfect cell's. The O is the hydroxyl's, or at a vacancy the one within 4 Å whose level the vacancy changes most, up or down. It's compared with the O at the same site of the perfect film. A film's spectrum would be the mean over all its O. The initial-state shifts aren't corrected for the charged defect's periodic images or background. In, Ga and Zn count as bonded to O within 2.65, 2.35 and 2.5 Å, and to H within 2.45, 2.2 and 2.25, and H to O within 1.3.", "film's_making": "The film is modelled by 8 cubic, periodic and stoichiometric cells of 168 atoms, with no surface and no hydrogen of their own. A learned potential cooled each from a melt, at 10 K/ps from 1,900 to 700 K, in a swollen box that it then released, which left it less dense, with wider voids. r²SCAN relaxed the cells to zero pressure, though a cube keeps a shear stress of about 1 GPa, and aged them: it put a vacancy (neutral, and +2) or a proton at each O, or a hydride beside each metal atom, relaxed, undid that and relaxed again, and kept any form that was over 0.04 eV lower with no O–O or metal–metal bond. A wider search can still find lower ones. A sputtered or ALD film isn't made so, and its structure may differ.", "known_errors": "At three sites in r²SCAN with a whole hole, a 3×3×3 mesh in place of the four k-points changed the cross-section by 1% on average, and moved the edge and peaks by at most 0.1 eV, though a faint peak can come or go. No larger cell was tried, and no second code has repeated a spectrum.", "lab_check": "Six measured peaks of crystalline β-Ga₂O₃, In₂O₃ and Mg(OH)₂ were compared with our nearest ones. On the scale that we had fixed beforehand, from the highest peaks of ZnO and MgO, r²SCAN's with a whole hole were 1.0 eV off on average, or 30% of the peaks' spacing, which misses our bar of 15%. That matched different peaks of MgO, so after seeing the spectra we set the scale here on ZnO alone. On it the miss is 0.5 eV (15%) with a whole hole in either functional, which is no fresh test. Half a hole does as well on the oxides, but gives no separate first peak in the hydroxide. The heights weren't checked, and we found no measured spectrum of a film like these or of a defect.", "series": "O K edges: oxygen vacancies in amorphous InGaZnO₄ of low density (4.75 g/cm³)", "cell": {"name": "cell 7, site 148, from a later search", "atoms_with_no_defect": "In24 Ga24 Zn24 O96", "side_Å": 13.74, "film's_density_g/cm³": 4.75}, "charge": "+2", "metals_about_the_vacant_site_in_the_perfect_film": "Ga2Zn2", "atoms_within_4_Å_of_the_defect_or_described_below,_by_their_numbers_in_this_cell,_xyz_in_Å": "the vacant site: 0.00 0.00 0.00; Ga 24: 0.22 -0.80 -1.46; O 162: -1.41 -0.04 -1.12; O 76: -0.81 -1.05 1.63; Zn 48: -1.95 0.25 0.80; O 151: 1.89 0.31 -1.24; Ga 35: 0.87 -0.76 2.24; O 165: 0.19 -2.56 -0.78; Zn 52: 1.08 2.20 -1.17; O 86: -1.37 2.00 1.37; O 132: 2.19 -1.40 1.13; Ga 31: 0.33 2.44 1.92; O 116: 1.25 1.00 2.68; O 102: 1.46 2.83 0.54; O 78: -0.47 2.27 -2.31; Ga 44: -2.06 1.37 -2.18; In 9: -1.28 -2.96 0.93; O 91: 0.58 -1.04 -3.22; Zn 64: 3.61 0.68 -0.17; Zn 55: 1.73 -3.29 0.98; O 144: -3.73 -0.45 1.03", "about_this_form": ["The film doesn't go back once this defect is undone, so its changes include a lasting rearrangement."], "O": "atom 151", "is": "the most changed O within 4 Å", "neighbours_(and_how_many_O_each_metal_has)": "Ga at 2.01 Å (4 O), Zn at 2.05 Å (4 O), Zn at 2.06 Å (4 O), In at 2.23 Å (6 O)", "from_the_defect_Å": 2.28, "in_the_perfect_film": "Zn at 1.89 Å (4 O), Zn at 1.92 Å (4 O), In at 2.03 Å (6 O)", "moved_from_there_Å": 0.84, "initial-state_shift_in_r²SCAN_eV": 0.81, "of_which_the_change_from_the_perfect_film_eV": 1.43, "absorption_in_the_perfect_film": {"cross-section_in_Mb_at_every_0.5_eV_from_528_eV": {"r²SCAN, whole hole": "0.00 0.00 0.00 0.00 0.02 0.07 0.15 0.28 0.44 0.55 0.57 0.64 0.70 0.74 0.83 0.88 0.86 0.82 0.76 0.71 0.70 0.70 0.67 0.64 0.57 0.48 0.44 0.42 0.42 0.39 0.35 0.33 0.34 0.37 0.38 0.37 0.38 0.38 0.35 0.33 0.33", "r²SCAN, half a hole": "0.00 0.00 0.00 0.01 0.04 0.10 0.18 0.30 0.46 0.54 0.56 0.58 0.59 0.72 0.84 0.91 0.97 0.98 0.94 0.88 0.85 0.82 0.85 0.85 0.74 0.63 0.59 0.58 0.54 0.49 0.43 0.40 0.41 0.43 0.44 0.46 0.46 0.43 0.39 0.38 0.37", "LAK, whole hole": "0.00 0.00 0.00 0.01 0.03 0.08 0.17 0.29 0.45 0.56 0.58 0.64 0.71 0.78 0.85 0.85 0.83 0.78 0.73 0.69 0.68 0.66 0.65 0.62 0.53 0.46 0.42 0.40 0.40 0.38 0.34 0.32 0.33 0.36 0.37 0.37 0.38 0.37 0.34 0.33 0.33"}, "peaks_in_eV_(and_Mb)": {"r²SCAN, whole hole": "535.5 (0.88), 546.2 (0.39)", "r²SCAN, half a hole": "536.3 (0.98), 539.2 (0.87), 545.8 (0.47)", "LAK, whole hole": "535.2 (0.86), 546.0 (0.38)"}, "edge_eV": {"r²SCAN, whole hole": 531.38, "r²SCAN, half a hole": 531.33, "LAK, whole hole": 531.36}, "mean_energy_eV": {"r²SCAN, whole hole": 538.51, "r²SCAN, half a hole": 538.78, "LAK, whole hole": 538.44}}, "absorption_with_the_defect": {"cross-section_in_Mb_at_every_0.5_eV_from_528_eV": {"r²SCAN, whole hole": "0.00 0.00 0.00 0.00 0.00 0.00 0.02 0.09 0.35 0.86 1.17 1.09 0.97 0.92 0.81 0.84 0.93 0.88 0.76 0.66 0.61 0.58 0.55 0.51 0.44 0.38 0.38 0.38 0.37 0.38 0.39 0.38 0.35 0.32 0.32 0.33 0.31 0.30 0.32 0.37 0.40", "r²SCAN, half a hole": "0.00 0.00 0.00 0.00 0.00 0.01 0.05 0.16 0.35 0.68 1.03 1.07 1.07 1.01 0.91 1.03 1.17 1.12 0.94 0.83 0.80 0.82 0.80 0.69 0.56 0.49 0.48 0.47 0.48 0.49 0.47 0.44 0.39 0.38 0.39 0.37 0.35 0.35 0.38 0.41 0.43", "LAK, whole hole": "0.00 0.00 0.00 0.00 0.00 0.01 0.03 0.12 0.43 0.91 1.13 1.03 0.96 0.90 0.78 0.85 0.90 0.80 0.70 0.62 0.58 0.56 0.54 0.49 0.42 0.37 0.36 0.36 0.37 0.39 0.39 0.37 0.34 0.32 0.32 0.32 0.31 0.30 0.32 0.36 0.39"}, "peaks_in_eV_(and_Mb)": {"r²SCAN, whole hole": "533.1 (1.17), 536.0 (0.93)", "r²SCAN, half a hole": "533.3 (1.08), 536.1 (1.18)", "LAK, whole hole": "533.0 (1.13), 535.9 (0.91), 542.8 (0.40)"}, "edge_eV": {"r²SCAN, whole hole": 531.86, "r²SCAN, half a hole": 531.77, "LAK, whole hole": 531.77}, "mean_energy_eV": {"r²SCAN, whole hole": 538.07, "r²SCAN, half a hole": 538.3, "LAK, whole hole": 538.03}}, "change_from_the_perfect_film_eV": {"edge": {"r²SCAN, whole hole": 0.48, "r²SCAN, half a hole": 0.45, "LAK, whole hole": 0.41}, "mean energy": {"r²SCAN, whole hole": -0.43, "r²SCAN, half a hole": -0.48, "LAK, whole hole": -0.4}}, "run_times": ["r²SCAN ground state, with core levels and field gradients, in VASP, 2 runs (167 to 168 atoms): 637 to 931 s each on 16 vCPUs (AMD EPYC).", "r²SCAN single point with a core hole, and its absorption at that density, in VASP, 2 runs (167 to 168 atoms): 1,950 to 2,784 s each on 16 vCPUs (AMD EPYC, Intel Xeon).", "r²SCAN single point with half a core hole, and its absorption at that density, in VASP, 2 runs (167 to 168 atoms): 2,622 to 2,947 s each on 16 vCPUs (Intel Xeon).", "LAK single point with a core hole, and its absorption at that density, in VASP, 2 runs (167 to 168 atoms): 2,603 to 3,398 s each on 16 vCPUs (AMD EPYC).", "LAK ground state, with core levels and field gradients, in VASP, 2 runs (167 to 168 atoms): 1,038 to 1,372 s each on 16 vCPUs (AMD EPYC, Intel Xeon)."]}